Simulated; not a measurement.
{"formula": "SrBiO2Br", "space_group": "Cmcm", "property": "point defect", "of": {"defect": "Br vacancy"}, "method": {"name": "r²SCAN supercell at one k-point, searched from several starting structures in PBEsol, corrected for its size, and set against HSE06's band edges", "program": "VASP 6.6.1, with our DFT code for the band edges and the permittivity, and pydefect 0.10.1 for the correction", "known_error": "Seven anion vacancies' levels were 0.6 eV from measured ones on average; formation energies were 0.5 eV off for Schottky and Frenkel pairs, nearly all in halides, and a like calculation of neutral oxygen vacancies was 0.8 eV off."}, "notes": ["Charges from +1 to −3 were calculated, in a supercell of 60 atoms whose images lie 11.3 Å apart. There, at one mean-value k-point, away from Γ, VASP relaxed twelve defect structures with PBEsol, and then, with r²SCAN, the best at each charge that the defect held. A relaxation stops, often at its first step in the second functional, once it is predicted to gain under 4 meV more in the first or 8 meV in the second, and that gain is counted. One that runs out of steps may have up to 50 meV left. The size correction (after Kumagai and Oba) uses a static permittivity of 9.1 to 16.6 by axis.", "In such a compound of Bi, HSE06's gap may be too wide as well as too narrow, and the levels' depths err with it. The edges' error also passes into the formation energies of charged states, and of those with a shallow or localised carrier.", "The remaining notes are on the crystal's structure and ground state.", "With spin–orbit coupling a gap in r²SCAN is usually too narrow, so it needn't be nearer the real one than the gap without."], "caution": "Some of these results are doubtful; see the notes after them.", "structure": {"cell": {"a": 5.8, "b": 12.925, "c": 5.674}, "sites": [["Sr", "4c", 0, 0.1029, 0.25], ["Bi", "4c", 0, 0.4217, 0.25], ["O", "8e", 0.268, 0, 0], ["Br", "4c", 0, 0.7555, 0.25]], "relaxed_in": "r²SCAN", "starting_structure": "a measured one from the Crystallography Open Database"}, "values": {"host_band_gap_eV": 4.25, "stable_charges": [1, 0, -1], "further_charges_may_be_stable": true, "transition_levels": [{"charges": "+1/0", "above_valence_band_eV": 3.2, "below_conduction_band_eV": 1.05}, {"charges": "0/-1", "above_valence_band_eV": 3.83, "below_conduction_band_eV": 0.43}], "formation_energy_with_fermi_level_at_valence_band_top_eV": {"+1": -1.41, "0": 1.79, "-1": 5.61}, "formation_energy_with_fermi_level_in_mid_gap_eV": 0.71, "growth_for_these_energies": {"favours_the_defect": "most", "chemical_potentials_from_elements_at_0_K_eV": {"Br": -2.33}, "in_equilibrium_with": ["elemental Bi", "solid SrO from the Materials Project", "solid Sr₂Bi₂O₅ from the Materials Project"]}, "opposite_growth": {"chemical_potentials_from_elements_at_0_K_eV": {"Br": -1.08}, "in_equilibrium_with": ["Br₂ gas at 1000 K and 1 bar"], "adds_to_formation_energy_eV": 1.25}, "unpaired_electrons": {"+1": 0, "0": 1, "-1": 0}, "capture_of_a_carrier": {"charge_before": 0, "captures": "hole", "zero_phonon_line_eV": 3.2, "relaxation_energy_eV": 0.49, "mean_phonon_energy_meV": 40, "huang_rhys_factor": 12.4, "classical_barrier_to_nonradiative_capture_eV": 3.73, "emission_peak_if_radiative_eV": 2.71, "emission_width_at_300_K_eV": 0.41}}, "ground_state": {"method": "r²SCAN", "program": "our DFT code", "energy_above_hull_meV_per_atom": 0, "magnetic_order": "none"}, "notes_on_the_results": {"notes": ["Aligned by the mean electrostatic potential, HSE06's valence-band top lies 0.45 eV below r²SCAN's, and its conduction-band bottom 0.17 eV above r²SCAN's, whose gap is 3.63 eV with the supercell's settings. These values leave out spin–orbit coupling, which narrows the ground state's gap by 0.23 eV. Unless it is said below, a deep level stays put while those edges move, so its depth changes by that edge's shift.", "At a charge of +1, its 4 nearest Sr (at first 3.38 to 3.51 Å away) move about 0.1 Å outwards, its 4 nearest Bi (at first 3.61 to 3.65 Å away) move about 0.05 Å outwards, its 8 nearest O (at first 3.80 to 3.84 Å away) move about 0.05 Å inwards, and its 4 nearest Br (at first 4.06 Å away) move about 0.15 Å inwards. At a charge of 0, with one unpaired electron and 34% of the atoms' spin on four Bi, its 4 nearest Sr (at first 3.38 to 3.51 Å away) move about 0.05 Å outwards, its 4 nearest Bi (at first 3.61 to 3.65 Å away) move about 0.05 Å inwards, its 8 nearest O (at first 3.80 to 3.84 Å away) move by under 0.05 Å on average, and its 4 nearest Br (at first 4.06 Å away) move by under 0.05 Å on average. At a charge of −1, its 4 nearest Sr (at first 3.38 to 3.51 Å away) move by under 0.05 Å on average, its 4 nearest Bi (at first 3.61 to 3.65 Å away) move about 0.1 Å inwards, its 8 nearest O (at first 3.80 to 3.84 Å away) move by under 0.05 Å on average, and its 4 nearest Br (at first 4.06 Å away) move about 0.05 Å outwards. At a charge of −3, its 4 nearest Sr (at first 3.38 to 3.51 Å away) move by under 0.05 Å on average, its 4 nearest Bi (at first 3.61 to 3.65 Å away) move by up to 0.7 Å inwards, its 8 nearest O (at first 3.80 to 3.84 Å away) move about 0.05 Å inwards, and its 4 nearest Br (at first 4.06 Å away) move by under 0.05 Å on average.", "At a charge of 0 the defect can capture a hole from the valence-band top, which frees 3.20 eV. The atoms then move, by 3.8 amu^½ Å in mass-weighted distance, and give 0.49 eV to phonons, so the emission peaks at 2.71 eV. Of that relaxation, 0.29 eV is the correction for the cell's size, mostly for the ions' polarisation beyond it. The motion and its forces are only those within the cell. By the forces that set off that motion, the phonons' mean energy is 40 meV, and so the Huang–Rhys factor is 12. That makes the band 0.33 eV wide at half its height in the cold, and 0.41 eV at 300 K. The two states' parabolas cross 3.7 eV up, which is the classical barrier to capture without light. Any error in HSE06's gap passes into these energies. Stiff modes rule the phonons' mean energy, so the Huang–Rhys factor is a lower bound. The hole is taken from its band's edge, though by this method it first traps itself in this crystal, by perhaps 0.29 eV, which would lower the zero-phonon line by as much. In our tests in GaN, this method's emission peaks were 0.15 to 0.9 eV too low.", "At a charge of −3 the defect has more electrons than its kind usually holds. The extra electrons may be trapped on the host's atoms beside it, and no run shows whether they would be lower if trapped far away.", "At a charge of −3, but for the move of the conduction-band bottom to HSE06's, electrons are bound hardly more deeply than in the perfect crystal, if at all, and may lie on the host. So that charge isn't counted. Whether a charge more negative than −1 is stable isn't known, since that turns on an energy that this method can't give.", "These numbers aren't settled, and are only for information. With the Fermi level at the valence-band top, the formation energy came out at 9.85 eV at a charge of −2 and 13.67 eV at −3. Counted from the valence-band top, the runs put the level (−1/−3) at 4.03 eV.", "Br₂ and O₂ are taken as no richer than at 1000 K and 1 bar, and all else is at 0 K. With the Fermi level less than 1.41 eV above the valence-band top its energy is below zero, so it would form until it had pushed the Fermi level back.", "The remaining notes are on the crystal's structure and ground state.", "Without spin–orbit coupling, a wide gap in r²SCAN of an oxide of Bi is typically within about 10% of the measured edge of absorption."]}, "run_times": {"this_property": ["Our DFT code, r²SCAN single point (10 atoms, 48 k-points): 7 s on 4 vCPUs (AMD EPYC).", "Our DFT code, HSE06 single point with band energies (10 atoms, 36 k-points, bands at 2 k-points): 43 s on 16 vCPUs (Intel Xeon).", "Our DFT code, r²SCAN single point with band energies (10 atoms, 90 k-points, bands at 4 k-points): 9 s on 4 vCPUs (Intel Xeon).", "Our DFT code, r²SCAN DFPT Γ-point phonons, permittivity and Born charges with their ground state (10 atoms, 48 k-points, further k-points of its own for the field's response): 22 s on 16 vCPUs (AMD EPYC).", "pydefect, finite-size charge corrections, 16 runs: 2 to 3 s each on 4 vCPUs, summing to 33 s.", "Its runs, timed or not, include those on the perfect crystal, and any on an element, but not those behind its hull of competing phases."]}}